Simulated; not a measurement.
{"formula": "Tl4CdI6", "space_group": "P4/mnc", "property": "the band gap as a Kohn–Sham gap plus an explicit derivative discontinuity", "method": {"name": "the GLLB-SC potential, starting from the crystal as relaxed in r²SCAN+rVV10", "program": "GPAW 26.7.0", "run_in": "GLLB-SC", "in_general": "Kuisma and colleagues' potential (2010) models exact exchange, and jumps when an electron is added. It runs self-consistently on the ground state's structure, in any antiferromagnetic order, without spin–orbit coupling. Against measured gaps (Tran and Blaha's list, 2017), at measured cells, ours err by 0.35 eV without bias for 29 common s–p semiconductors. They average 0.8 eV too high for 19 wide-gap insulators, and 0.9 too low for four copper(I) compounds. GPAW gives the levels and the discontinuity, and our own scripts find the band edges. Any check in JDFTx uses pseudopotentials from an atomic solver of our own, since it can't read GPAW's files."}, "structure": {"cell": {"a": 9.102, "c": 9.706}, "sites": [["Tl", "8g", 0.1457, 0.6457, 0.25], ["Cd", "2a", 0, 0, 0], ["I", "4e", 0, 0, 0.2933], ["I", "8h", 0.1417, 0.3122, 0]], "relaxed_in": "r²SCAN+rVV10", "starting_structure": "a measured one from the Crystallography Open Database"}, "values": {"band_gap_in_GLLB-SC_in_eV": 3.16, "excess_of_the_least_direct_gap_over_the_band_gap_in_GLLB-SC_in_eV": 0}, "notes_on_the_results": {"notes": ["Band gap in GLLB-SC, by GPAW, on the structure that r²SCAN+rVV10 gave: 3.16 eV, direct, at Γ.", "The Kohn–Sham levels lie 2.22 eV apart, and the derivative discontinuity raises the empty ones by 0.94 eV.", "Band gap in r²SCAN+rVV10 itself, by our DFT code in the ground state: 2.32 eV, direct, at Γ."]}, "run_times": {"this_calculation": ["GPAW, GLLB-SC ground state and band-edge search (22 atoms, 3×3×3 k-mesh): 34 min on 16 vCPUs (Intel Xeon)."]}}